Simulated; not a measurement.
{"formula": "Cd3BeTe4", "space_group": "P-43m", "property": "surface energy and band edges", "of": {"face": "(2 1 0)", "terminations": ["half a plane of Cd, with Te at 0.52 Å, Cd (out of CdBe) at 1.41 Å and Te at 2.05 Å beneath it as cut", "Be (out of CdBe), with Te at 0.64 Å, half a plane of Cd at 1.41 Å and Te at 1.92 Å beneath it as cut"]}, "method": {"name": "r²SCAN+rVV10 on a slab, with HSE06 for the band edges that are marked so", "program": "dft", "known_error": "In our tests on ten faces, ionisation energies were on average 0.4 eV off in HSE06 and 0.8 in r²SCAN, and up to 1.1 and 1.7 too low (MgO), and seven faces' affinities 0.3 and 0.4 eV off on average, and up to 0.9 and 1.2; the surface energy is untested."}, "notes": ["The cut isn't flat, but goes round some atoms.", "The cut breaks 5.6 Cd–Te (2.82 Å) and 3.4 Be–Te (2.48 Å) bonds per nm², for the two new faces together.", "The slab's two sides differ, so its energy and stress are their means, and any pair of numbers is in the order of the terminations.", "The slab is bare and stoichiometric. A learned potential (PET-OMat) chose its cut and starting positions, from which r²SCAN+rVV10 relaxed it, with its middle held. A reconstruction may have been missed.", "The remaining notes are on the crystal's structure and ground state.", "The gap in r²SCAN+rVV10 is typically 20 to 30% too narrow, by our tests.", "With spin–orbit coupling a gap in r²SCAN+rVV10 is usually too narrow, so it needn't be nearer the real one than the gap without."], "caution": "Some of these results are doubtful; see the notes after them.", "values": {"mean_surface_energy_J_per_m2": 0.46, "ionisation_energy_eV": [5.14, 5.39], "electron_affinity_eV": [3.43, 3.67], "ionisation_energy_hse06_eV": [5.32, 5.59], "electron_affinity_hse06_eV": [3.22, 3.49], "mean_tensile_surface_stress_averaged_over_directions_N_per_m": 0.1, "outer_atoms_move_out_from_slab_middle_A": [{"Cd": -1.08}, {"Be": -1.39}]}, "structure": {"cell": {"a": 6.294}, "sites": [["Cd", "3c", 0, 0.5, 0.5], ["Be", "1a", 0, 0, 0], ["Te", "4e", 0.2278, 0.2278, 0.2278]], "relaxed_in": "r²SCAN+rVV10", "starting_structure": "a calculated one, made by putting other elements into a structure from the Materials Project or the Crystallography Open Database and relaxing it with the learned potential PET-OMat", "slab": {"atoms": 48, "thickness_A": 16.9, "surface_cell": {"a": 6.29, "b": 14.07, "gamma": 90.0}}}, "ground_state": {"method": "r²SCAN+rVV10", "program": "dft", "energy_above_hull_meV_per_atom": 30, "magnetic_order": "none"}, "notes_on_the_results": {"notes": ["Relaxing moves Be atoms by up to 1.6 Å, so the values are of a face that has rearranged, and may no longer end as it was cut.", "The values leave out spin–orbit coupling, which takes the crystal's gap from 1.71 to 1.45 eV, and can move both band edges."]}, "run_times": {"this_property": ["The learned potential PET-OMat, first guess at the structure, which DFT may not use (8 atoms): 9 s on 4 vCPUs (Intel Xeon).", "The learned potential PET-OMat, screening and relaxations of candidate slabs, 3 runs (at most 128 atoms): from 44 s (1 face) to 4.5 min (9 faces) on 16 vCPUs, summing to 6.0 min.", "r²SCAN+rVV10 single point, 5 runs (cell with vacuum): from 15 s (16 atoms, 4 k-points) to 4.0 min (40 atoms, 12 k-points) on 4 vCPUs (Intel Xeon), summing to 7.0 min.", "r²SCAN+rVV10 single point, 3 runs (cell with vacuum): from 11 s (24 atoms, 16 k-points) to 29 s (48 atoms, 8 k-points) on 16 vCPUs, summing to 66 s.", "r²SCAN+rVV10 single point, 5 runs: from 5 s (8 atoms, 4×4×4 k-mesh) to 42 s (24 atoms, 12 k-points, cell with vacuum) on 4 vCPUs, summing to 76 s.", "r²SCAN+rVV10 single point (32 atoms, 8 k-points, cell with vacuum): 4 s on one H100 GPU.", "r²SCAN+rVV10 relaxation in a fixed cell, 2 runs (cell with vacuum): 19 s (16 atoms, 9 k-points, 5 steps) and 51 s (24 atoms, 6 k-points, 4 steps) on 4 vCPUs.", "r²SCAN+rVV10 relaxation in a fixed cell (32 atoms, 6 k-points, cell with vacuum, 6 steps): 6 s on one H100 GPU.", "r²SCAN+rVV10 relaxation in a fixed cell (40 atoms, 6 k-points, cell with vacuum, 5 steps): 5 s on one H100 GPU.", "r²SCAN+rVV10 relaxation in a fixed cell, 2 runs (cell with vacuum): 11 s (24 atoms, 9 k-points, 6 steps) and 1.8 min (48 atoms, 6 k-points, 5 steps) on 16 vCPUs.", "r²SCAN+rVV10 single point with band energies, 3 runs (cell with vacuum): from 21 s (24 atoms, 16 k-points, bands at 11 k-points) to 3.5 min (48 atoms, 8 k-points, bands at 17 k-points) on 16 vCPUs (Intel Xeon), summing to 4.7 min.", "r²SCAN+rVV10 single point with band energies, 2 runs (8 atoms, bands at 1 k-point): 4 s (32 k-points) and 10 s (54 k-points) on 4 vCPUs.", "HSE06 single point with band energies (8 atoms, 54 k-points, bands at 2 k-points): 27 s on 16 vCPUs (AMD EPYC).", "HSE06 single point, 3 runs (cell with vacuum): from 8 s (16 atoms, 4 k-points) to 39 s (32 atoms, 2 k-points) on 16 vCPUs, summing to 74 s.", "Together these used 4.8 vCPU-hours and 15 s of an H100.", "These runs were for 3 cuts of its faces together."]}}